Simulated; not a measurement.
{"material": "amorphous Lu₀.₆Y₀.₄O₁.₂₉N₀.₁₄ on 4H-SiC", "family": "amorphous insulators on GaN and silicon carbide", "design": {"channel": "4H-SiC", "host": "Lu", "guest": "Y", "share": 0.4, "nitrogen": 0.1}, "what": "one periodic stack of amorphous Lu₀.₆Y₀.₄O₁.₂₉N₀.₁₄ and 4H-SiC(0001), with two interfaces", "formula": "Lu23Y15C120H24N6O60Si120", "method": "Quenched from the melt with the learned potential PET-MAD, and partly relaxed in r²SCAN with the channel's inner planes held. The barriers use this stack's line-up, HSE06 edges for the channel, and dielectric-dependent PBE0 edges for the vibrating glass. The channel is two mirrored halves, whose backs are capped with hydrogen and face each other across a gap.", "check_against_measurements": {"summary": "Barriers for holes were compared with 18 photoemission values from three groups, mostly of simple oxides on GaN. A change of insulator within one group's values was 0.63 eV off, against 1.03 eV for predicting no change, but among the metal oxides alone it was hardly better than predicting no change. Barriers for electrons failed the same check (1.6 eV off, no better than no change), and oxynitrides, the interface's own dipole and the other properties are unchecked.", "properties": {"barrier for holes": {"bar": "missed, with an error in a change of 0.63 eV, where 0.5 was allowed and predicting no change gives 1.03", "least_change_taken_as_resolved": "0.65 eV"}}, "failed": {"barrier for electrons": "an error in a change of 1.63 eV, against a bar of 0.50 and 1.60 for predicting no change"}}, "known_limit": "Against 12 measured cases on GaN and SiC, ten of this method's conduction edges were within about 0.8 eV, as often high as low. MgO's was about 3 eV too low, and that of an oxide of Al and Ti 1.5 eV too high. So a change in the barrier for electrons between insulators was no better than predicting none.", "caveats": ["By our own rule, a cell is partly crystallised if its cations' strongest Bragg peak is over half a perfect crystal's. Glassy ones have 0.15 to 0.4 of it, and some lie between.", "The hybrid's gaps of these glasses can miss those of real films by about 2 eV either way. Silica's is 9.9 eV against a measured 8.9 (Afanas'ev and Stesmans, 2000), and MgO's barriers on GaN are 2.3 eV for holes and 0.1 for electrons, against a measured 1.2 and 2.8 (Supardan and colleagues, 2019)."], "quench_ps": 13.8, "partly_crystallised": false, "strongest_bragg_peak_of_the_cations": 0.255, "barriers_ev": {"electrons": -0.24, "holes": 1.541}, "r2scan_gap_at_one_k_point_ev": 2.606, "largest_force_left_ev_angstrom": 0.039, "structure_from_learned_potential": {"lattice_angstrom": [[9.228, 5.328, 0.0], [-9.228, 5.328, 0.0], [0.0, 0.0, 44.82]], "sites_fractional": [["Si", 0.9993, 0.4988, 0.6127], ["Si", 0.1663, 0.8353, 0.6128], ["Si", 0.9995, 0.0033, 0.6125], ["Si", 0.1635, 0.3335, 0.6119], ["Si", 0.3322, 0.6672, 0.6124], ["Si", 0.3338, 0.1685, 0.61], ["Si", 0.4979, 0.4982, 0.6119], ["Si", 0.6639, 0.8322, 0.6127], ["Si", 0.4991, 0.0024, 0.6088], ["Si", 0.669, 0.3326, 0.611], ["Si", 0.8327, 0.6667, 0.6149], ["Si", 0.8308, 0.1656, 0.6099], ["C", 0.1657, 0.6675, 0.5987], ["C", 0.3302, 0.9993, 0.5968], ["C", 0.1657, 0.1686, 0.5974], ["C", 0.3319, 0.5001, 0.5982], ["C", 0.4987, 0.8325, 0.5976], ["C", 0.5017, 0.3349, 0.5971], ["C", 0.6663, 0.6665, 0.5992], ["C", 0.8305, 0.9977, 0.5978], ["C", 0.6667, 0.167, 0.5958], ["C", 0.8355, 0.5032, 0.5984], ["C", 0.9986, 0.8336, 0.5993], ["C", 0.9986, 0.3336, 0.5974], ["Si", 0.1663, 0.6668, 0.5559], ["Si", 0.332, 0.9994, 0.5549], ["Si", 0.1662, 0.167, 0.5553], ["Si", 0.333, 0.4999, 0.5556], ["Si", 0.4999, 0.8326, 0.5553], ["Si", 0.5005, 0.334, 0.5552], ["Si", 0.667, 0.6667, 0.556], ["Si", 0.8326, 0.999, 0.5554], ["Si", 0.6669, 0.167, 0.5545], ["Si", 0.8341, 0.5013, 0.5559], ["Si", 0.9994, 0.8329, 0.5562], ["Si", 0.9999, 0.3337, 0.5553], ["C", 0.1667, 0.5, 0.5413], ["C", 0.3333, 0.8333, 0.5413], ["C", 0.1667, 1.0, 0.5413], ["C", 0.3333, 0.3333, 0.5413], ["C", 0.5, 0.6667, 0.5413], ["C", 0.5, 0.1667, 0.5413], ["C", 0.6667, 0.5, 0.5413], ["C", 0.8333, 0.8333, 0.5413], ["C", 0.6667, 1.0, 0.5413], ["C", 0.8333, 0.3333, 0.5413], ["C", 0.0, 0.6667, 0.5413], ["C", 0.0, 0.1667, 0.5413], ["Si", 0.1667, 0.5, 0.4991], ["Si", 0.3333, 0.8333, 0.4991], ["Si", 0.1667, 1.0, 0.4991], ["Si", 0.3333, 0.3333, 0.4991], ["Si", 0.5, 0.6667, 0.4991], ["Si", 0.5, 0.1667, 0.4991], ["Si", 0.6667, 0.5, 0.4991], ["Si", 0.8333, 0.8333, 0.4991], ["Si", 0.6667, 1.0, 0.4991], ["Si", 0.8333, 0.3333, 0.4991], ["Si", 0.0, 0.6667, 0.4991], ["Si", 0.0, 0.1667, 0.4991], ["C", 0.1667, 0.6667, 0.485], ["C", 0.3333, 0.0, 0.485], ["C", 0.1667, 0.1667, 0.485], ["C", 0.3333, 0.5, 0.485], ["C", 0.5, 0.8333, 0.485], ["C", 0.5, 0.3333, 0.485], ["C", 0.6667, 0.6667, 0.485], ["C", 0.8333, 0.0, 0.485], ["C", 0.6667, 0.1667, 0.485], ["C", 0.8333, 0.5, 0.485], ["C", 0.0, 0.8333, 0.485], ["C", 0.0, 0.3333, 0.485], ["Si", 0.1667, 0.6667, 0.4429], ["Si", 0.3333, 0.0, 0.4429], ["Si", 0.1667, 0.1667, 0.4429], ["Si", 0.3333, 0.5, 0.4429], ["Si", 0.5, 0.8333, 0.4429], ["Si", 0.5, 0.3333, 0.4429], ["Si", 0.6667, 0.6667, 0.4429], ["Si", 0.8333, 0.0, 0.4429], ["Si", 0.6667, 0.1667, 0.4429], ["Si", 0.8333, 0.5, 0.4429], ["Si", 0.0, 0.8333, 0.4429], ["Si", 0.0, 0.3333, 0.4429], ["C", 1.0, 0.5, 0.429], ["C", 0.1667, 0.8333, 0.429], ["C", 0.0, 0.0, 0.429], ["C", 0.1667, 0.3333, 0.429], ["C", 0.3333, 0.6667, 0.429], ["C", 0.3333, 0.1667, 0.429], ["C", 0.5, 0.5, 0.429], ["C", 0.6667, 0.8333, 0.429], ["C", 0.5, 1.0, 0.429], ["C", 0.6667, 0.3333, 0.429], ["C", 0.8333, 0.6667, 0.429], ["C", 0.8333, 0.1667, 0.429], ["Si", 1.0, 0.5, 0.3867], ["Si", 0.1667, 0.8333, 0.3867], ["Si", 0.0, 0.0, 0.3867], ["Si", 0.1667, 0.3333, 0.3867], ["Si", 0.3333, 0.6667, 0.3867], ["Si", 0.3333, 0.1667, 0.3867], ["Si", 0.5, 0.5, 0.3867], ["Si", 0.6667, 0.8333, 0.3867], ["Si", 0.5, 1.0, 0.3867], ["Si", 0.6667, 0.3333, 0.3867], ["Si", 0.8333, 0.6667, 0.3867], ["Si", 0.8333, 0.1667, 0.3867], ["C", 0.1667, 0.6667, 0.3726], ["C", 0.3333, 0.0, 0.3726], ["C", 0.1667, 0.1667, 0.3726], ["C", 0.3333, 0.5, 0.3726], ["C", 0.5, 0.8333, 0.3726], ["C", 0.5, 0.3333, 0.3726], ["C", 0.6667, 0.6667, 0.3726], ["C", 0.8333, 0.0, 0.3726], ["C", 0.6667, 0.1667, 0.3726], ["C", 0.8333, 0.5, 0.3726], ["C", 0.0, 0.8333, 0.3726], ["C", 0.0, 0.3333, 0.3726], ["H", 0.1667, 0.6667, 0.3488], ["H", 0.3333, 0.0, 0.3488], ["H", 0.1667, 0.1667, 0.3488], ["H", 0.3333, 0.5, 0.3488], ["H", 0.5, 0.8333, 0.3488], ["H", 0.5, 0.3333, 0.3488], ["H", 0.6667, 0.6667, 0.3488], ["H", 0.8333, 0.0, 0.3488], ["H", 0.6667, 0.1667, 0.3488], ["H", 0.8333, 0.5, 0.3488], ["H", 0.0, 0.8333, 0.3488], ["H", 0.0, 0.3333, 0.3488], ["Si", 0.0017, 0.5026, 0.0004], ["Si", 0.171, 0.835, 0.9993], ["Si", 0.0003, 0.007, 0.9991], ["Si", 0.168, 0.3368, 0.0004], ["Si", 0.3368, 0.6691, 0.9989], ["Si", 0.3344, 0.1691, 0.0002], ["Si", 0.5011, 0.5004, 0.001], ["Si", 0.667, 0.8293, 0.9994], ["Si", 0.4999, 0.003, 0.0015], ["Si", 0.6681, 0.3344, 0.998], ["Si", 0.8313, 0.6627, 0.9993], ["Si", 0.8267, 0.1632, 0.0003], ["C", 0.1695, 0.6687, 0.0138], ["C", 0.3324, 0.0015, 0.0143], ["C", 0.1677, 0.1694, 0.0139], ["C", 0.3344, 0.5021, 0.0141], ["C", 0.5026, 0.835, 0.0136], ["C", 0.5017, 0.3336, 0.0138], ["C", 0.6682, 0.6661, 0.0142], ["C", 0.8316, 0.9988, 0.0138], ["C", 0.6658, 0.1691, 0.0144], ["C", 0.8337, 0.4999, 0.0138], ["C", 0.0004, 0.8349, 0.0117], ["C", 0.9978, 0.332, 0.0133], ["Si", 0.1673, 0.6672, 0.056], ["Si", 0.3329, 0.0002, 0.0564], ["Si", 0.1668, 0.1671, 0.0562], ["Si", 0.3334, 0.5005, 0.0562], ["Si", 0.5006, 0.8334, 0.056], ["Si", 0.5005, 0.3332, 0.056], ["Si", 0.6672, 0.6667, 0.0563], ["Si", 0.8328, 0.9996, 0.056], ["Si", 0.6667, 0.1676, 0.0563], ["Si", 0.8331, 0.4999, 0.056], ["Si", 1.0, 0.8335, 0.0553], ["Si", 0.9994, 0.333, 0.056], ["C", 0.1667, 0.5, 0.0701], ["C", 0.3333, 0.8333, 0.0701], ["C", 0.1667, 1.0, 0.0701], ["C", 0.3333, 0.3333, 0.0701], ["C", 0.5, 0.6667, 0.0701], ["C", 0.5, 0.1667, 0.0701], ["C", 0.6667, 0.5, 0.0701], ["C", 0.8333, 0.8333, 0.0701], ["C", 0.6667, 1.0, 0.0701], ["C", 0.8333, 0.3333, 0.0701], ["C", 0.0, 0.6667, 0.0701], ["C", 0.0, 0.1667, 0.0701], ["Si", 0.1667, 0.5, 0.1124], ["Si", 0.3333, 0.8333, 0.1124], ["Si", 0.1667, 1.0, 0.1124], ["Si", 0.3333, 0.3333, 0.1124], ["Si", 0.5, 0.6667, 0.1124], ["Si", 0.5, 0.1667, 0.1124], ["Si", 0.6667, 0.5, 0.1124], ["Si", 0.8333, 0.8333, 0.1124], ["Si", 0.6667, 1.0, 0.1124], ["Si", 0.8333, 0.3333, 0.1124], ["Si", 0.0, 0.6667, 0.1124], ["Si", 0.0, 0.1667, 0.1124], ["C", 0.1667, 0.6667, 0.1264], ["C", 0.3333, 0.0, 0.1264], ["C", 0.1667, 0.1667, 0.1264], ["C", 0.3333, 0.5, 0.1264], ["C", 0.5, 0.8333, 0.1264], ["C", 0.5, 0.3333, 0.1264], ["C", 0.6667, 0.6667, 0.1264], ["C", 0.8333, 0.0, 0.1264], ["C", 0.6667, 0.1667, 0.1264], ["C", 0.8333, 0.5, 0.1264], ["C", 0.0, 0.8333, 0.1264], ["C", 0.0, 0.3333, 0.1264], ["Si", 0.1667, 0.6667, 0.1685], ["Si", 0.3333, 0.0, 0.1685], ["Si", 0.1667, 0.1667, 0.1685], ["Si", 0.3333, 0.5, 0.1685], ["Si", 0.5, 0.8333, 0.1685], ["Si", 0.5, 0.3333, 0.1685], ["Si", 0.6667, 0.6667, 0.1685], ["Si", 0.8333, 0.0, 0.1685], ["Si", 0.6667, 0.1667, 0.1685], ["Si", 0.8333, 0.5, 0.1685], ["Si", 0.0, 0.8333, 0.1685], ["Si", 0.0, 0.3333, 0.1685], ["C", 1.0, 0.5, 0.1825], ["C", 0.1667, 0.8333, 0.1825], ["C", 0.0, 0.0, 0.1825], ["C", 0.1667, 0.3333, 0.1825], ["C", 0.3333, 0.6667, 0.1825], ["C", 0.3333, 0.1667, 0.1825], ["C", 0.5, 0.5, 0.1825], ["C", 0.6667, 0.8333, 0.1825], ["C", 0.5, 1.0, 0.1825], ["C", 0.6667, 0.3333, 0.1825], ["C", 0.8333, 0.6667, 0.1825], ["C", 0.8333, 0.1667, 0.1825], ["Si", 1.0, 0.5, 0.2247], ["Si", 0.1667, 0.8333, 0.2247], ["Si", 0.0, 0.0, 0.2247], ["Si", 0.1667, 0.3333, 0.2247], ["Si", 0.3333, 0.6667, 0.2247], ["Si", 0.3333, 0.1667, 0.2247], ["Si", 0.5, 0.5, 0.2247], ["Si", 0.6667, 0.8333, 0.2247], ["Si", 0.5, 1.0, 0.2247], ["Si", 0.6667, 0.3333, 0.2247], ["Si", 0.8333, 0.6667, 0.2247], ["Si", 0.8333, 0.1667, 0.2247], ["C", 0.1667, 0.6667, 0.2388], ["C", 0.3333, 0.0, 0.2388], ["C", 0.1667, 0.1667, 0.2388], ["C", 0.3333, 0.5, 0.2388], ["C", 0.5, 0.8333, 0.2388], ["C", 0.5, 0.3333, 0.2388], ["C", 0.6667, 0.6667, 0.2388], ["C", 0.8333, 0.0, 0.2388], ["C", 0.6667, 0.1667, 0.2388], ["C", 0.8333, 0.5, 0.2388], ["C", 0.0, 0.8333, 0.2388], ["C", 0.0, 0.3333, 0.2388], ["H", 0.1667, 0.6667, 0.2627], ["H", 0.3333, 0.0, 0.2627], ["H", 0.1667, 0.1667, 0.2627], ["H", 0.3333, 0.5, 0.2627], ["H", 0.5, 0.8333, 0.2627], ["H", 0.5, 0.3333, 0.2627], ["H", 0.6667, 0.6667, 0.2627], ["H", 0.8333, 0.0, 0.2627], ["H", 0.6667, 0.1667, 0.2627], ["H", 0.8333, 0.5, 0.2627], ["H", 0.0, 0.8333, 0.2627], ["H", 0.0, 0.3333, 0.2627], ["Y", 0.7023, 0.1213, 0.8048], ["O", 0.7382, 0.503, 0.7223], ["N", 0.0165, 0.4113, 0.9066], ["Lu", 0.372, 0.4526, 0.8062], ["Y", 0.363, 0.0293, 0.6798], ["Lu", 0.6506, 0.007, 0.6732], ["Y", 0.6628, 0.249, 0.736], ["O", 0.1708, 0.8388, 0.6504], ["O", 0.0098, 0.6737, 0.9136], ["O", 0.4837, 0.658, 0.7797], ["O", 0.1485, 0.3234, 0.7808], ["O", 0.581, 0.5533, 0.8315], ["O", 0.1618, 0.9649, 0.9081], ["O", 0.1818, 0.8418, 0.9622], ["O", 0.7831, 0.1538, 0.7085], ["O", 0.328, 0.2685, 0.8379], ["Lu", 0.155, 0.4509, 0.7414], ["Lu", 0.8221, 0.9516, 0.8711], ["Y", 0.7732, 0.9856, 0.7399], ["O", 0.3411, 0.6724, 0.9627], ["O", 0.4712, 0.4966, 0.9032], ["Lu", 0.9977, 0.8464, 0.9384], ["O", 0.8239, 0.6534, 0.9621], ["Lu", 0.208, 0.1063, 0.8737], ["O", 0.7565, 0.0789, 0.9], ["Lu", 0.0258, 0.1252, 0.8099], ["Y", 0.9905, 0.8721, 0.6831], ["O", 0.5913, 0.0317, 0.7605], ["Lu", 0.482, 0.6621, 0.6821], ["O", 0.0074, 0.4923, 0.6498], ["Y", 0.4157, 0.7989, 0.7458], ["O", 0.3017, 0.6188, 0.7129], ["O", 0.9208, 0.5635, 0.8297], ["O", 0.4728, 0.4805, 0.7052], ["Lu", 0.0144, 0.4567, 0.8053], ["O", 0.999, 0.0115, 0.6485], ["Y", 0.951, 0.603, 0.7424], ["O", 0.339, 0.1723, 0.6461], ["O", 0.208, 0.0752, 0.7006], ["Y", 0.987, 0.2183, 0.9321], ["O", 0.1251, 0.2825, 0.7127], ["O", 0.1763, 0.2521, 0.9022], ["Lu", 0.091, 0.3505, 0.8673], ["O", 0.4539, 0.996, 0.8215], ["Y", 0.3001, 0.7584, 0.8236], ["Lu", 0.654, 0.6354, 0.9299], ["Lu", 0.6481, 0.4535, 0.6777], ["O", 0.7358, 0.515, 0.8951], ["O", 0.825, 0.8193, 0.9064], ["Lu", 0.3559, 0.0275, 0.9318], ["O", 0.0073, 0.5092, 0.964], ["O", 0.6775, 0.3394, 0.9619], ["O", 0.5016, 0.0125, 0.6449], ["O", 0.8277, 0.6651, 0.6522], ["Lu", 0.8429, 0.4535, 0.9288], ["O", 0.0006, 0.0227, 0.9626], ["O", 0.0275, 0.1215, 0.8577], ["O", 0.1716, 0.3406, 0.9635], ["O", 0.4921, 0.4939, 0.6491], ["Y", 0.0238, 0.8054, 0.8048], ["O", 0.1559, 0.3336, 0.6489], ["Y", 0.7074, 0.4552, 0.8047], ["N", 0.1712, 0.6637, 0.7774], ["Lu", 0.5917, 0.5618, 0.7461], ["Lu", 0.6257, 0.9625, 0.9375], ["O", 0.6502, 0.83, 0.6503], ["O", 0.2262, 0.5208, 0.8353], ["O", 0.1591, 0.8178, 0.8448], ["Y", 0.148, 0.1173, 0.7429], ["Lu", 0.3837, 0.1528, 0.8054], ["O", 0.6491, 0.9247, 0.8414], ["O", 0.3316, 0.667, 0.6494], ["O", 0.0065, 0.4701, 0.7124], ["Lu", 0.1603, 0.6574, 0.6799], ["Lu", 0.3396, 0.3437, 0.9361], ["O", 0.4536, 0.906, 0.7013], ["Y", 0.2939, 0.2943, 0.6793], ["O", 0.6077, 0.7773, 0.7235], ["O", 0.8201, 0.0034, 0.7878], ["O", 0.9418, 0.9503, 0.7256], ["Y", 0.1767, 0.6305, 0.9299], ["O", 0.3372, 0.174, 0.9632], ["O", 0.0838, 0.7618, 0.7092], ["O", 0.6643, 0.8151, 0.9623], ["Lu", 0.9358, 0.6905, 0.8694], ["O", 0.6788, 0.3305, 0.6467], ["N", 0.1582, 0.0361, 0.7892], ["Y", 0.5606, 0.0671, 0.8694], ["O", 0.4459, 0.9162, 0.9064], ["O", 0.8072, 0.1461, 0.9637], ["Lu", 0.6938, 0.774, 0.8114], ["O", 0.8253, 0.162, 0.6465], ["O", 0.4371, 0.1813, 0.8922], ["Lu", 0.5398, 0.4005, 0.8694], ["O", 0.9245, 0.2569, 0.8293], ["O", 0.5035, 0.5019, 0.9646], ["O", 0.4976, 0.0111, 0.965], ["N", 0.8854, 0.833, 0.8383], ["O", 0.7999, 0.6717, 0.7776], ["N", 0.487, 0.3546, 0.7765], ["Lu", 0.9738, 0.3038, 0.6792], ["O", 0.5218, 0.2368, 0.6998], ["O", 0.6137, 0.2677, 0.8371], ["N", 0.8228, 0.3614, 0.7754]]}, "structure_after_r2scan": {"lattice_angstrom": [[9.228, 5.328, 0.0], [-9.228, 5.328, 0.0], [0.0, 0.0, 44.82]], "sites_fractional": [["Si", 0.9997, 0.4976, 0.6129], ["Si", 0.1679, 0.835, 0.6126], ["Si", 0.0008, 0.0033, 0.6127], ["Si", 0.1644, 0.3329, 0.6114], ["Si", 0.3338, 0.6663, 0.6115], ["Si", 0.3354, 0.1675, 0.6102], ["Si", 0.4986, 0.4971, 0.6115], ["Si", 0.6643, 0.8299, 0.6123], ["Si", 0.5004, 0.0023, 0.6084], ["Si", 0.6696, 0.3322, 0.6106], ["Si", 0.8331, 0.6654, 0.6148], ["Si", 0.831, 0.165, 0.6096], ["C", 0.1663, 0.6666, 0.5987], ["C", 0.3313, 0.9989, 0.5967], ["C", 0.1671, 0.1678, 0.5976], ["C", 0.3327, 0.4992, 0.5978], ["C", 0.5001, 0.8323, 0.5973], ["C", 0.5018, 0.3339, 0.597], ["C", 0.6669, 0.6651, 0.599], ["C", 0.8316, 0.997, 0.5979], ["C", 0.6675, 0.1668, 0.5955], ["C", 0.8365, 0.5026, 0.5984], ["C", 0.9994, 0.8333, 0.5995], ["C", 0.999, 0.3328, 0.5974], ["Si", 0.1662, 0.6666, 0.5559], ["Si", 0.3322, 0.9994, 0.5549], ["Si", 0.1665, 0.1668, 0.5554], ["Si", 0.3332, 0.4996, 0.5555], ["Si", 0.5002, 0.8327, 0.5552], ["Si", 0.5004, 0.3337, 0.5552], ["Si", 0.6671, 0.6664, 0.556], ["Si", 0.8327, 0.9988, 0.5555], ["Si", 0.667, 0.167, 0.5544], ["Si", 0.8344, 0.5012, 0.5559], ["Si", 0.9996, 0.8328, 0.5563], ["Si", 0.9998, 0.3335, 0.5552], ["C", 0.1667, 0.5, 0.5413], ["C", 0.3333, 0.8333, 0.5413], ["C", 0.1667, 1.0, 0.5413], ["C", 0.3333, 0.3333, 0.5413], ["C", 0.5, 0.6667, 0.5413], ["C", 0.5, 0.1667, 0.5413], ["C", 0.6667, 0.5, 0.5413], ["C", 0.8333, 0.8333, 0.5413], ["C", 0.6667, 1.0, 0.5413], ["C", 0.8333, 0.3333, 0.5413], ["C", 0.0, 0.6667, 0.5413], ["C", 0.0, 0.1667, 0.5413], ["Si", 0.1667, 0.5, 0.4991], ["Si", 0.3333, 0.8333, 0.4991], ["Si", 0.1667, 1.0, 0.4991], ["Si", 0.3333, 0.3333, 0.4991], ["Si", 0.5, 0.6667, 0.4991], ["Si", 0.5, 0.1667, 0.4991], ["Si", 0.6667, 0.5, 0.4991], ["Si", 0.8333, 0.8333, 0.4991], ["Si", 0.6667, 1.0, 0.4991], ["Si", 0.8333, 0.3333, 0.4991], ["Si", 0.0, 0.6667, 0.4991], ["Si", 0.0, 0.1667, 0.4991], ["C", 0.1667, 0.6667, 0.485], ["C", 0.3333, 0.0, 0.485], ["C", 0.1667, 0.1667, 0.485], ["C", 0.3333, 0.5, 0.485], ["C", 0.5, 0.8333, 0.485], ["C", 0.5, 0.3333, 0.485], ["C", 0.6667, 0.6667, 0.485], ["C", 0.8333, 0.0, 0.485], ["C", 0.6667, 0.1667, 0.485], ["C", 0.8333, 0.5, 0.485], ["C", 0.0, 0.8333, 0.485], ["C", 0.0, 0.3333, 0.485], ["Si", 0.1667, 0.6667, 0.4429], ["Si", 0.3333, 0.0, 0.4429], ["Si", 0.1667, 0.1667, 0.4429], ["Si", 0.3333, 0.5, 0.4429], ["Si", 0.5, 0.8333, 0.4429], ["Si", 0.5, 0.3333, 0.4429], ["Si", 0.6667, 0.6667, 0.4429], ["Si", 0.8333, 0.0, 0.4429], ["Si", 0.6667, 0.1667, 0.4429], ["Si", 0.8333, 0.5, 0.4429], ["Si", 0.0, 0.8333, 0.4429], ["Si", 0.0, 0.3333, 0.4429], ["C", 1.0, 0.5, 0.429], ["C", 0.1667, 0.8333, 0.429], ["C", 0.0, 0.0, 0.429], ["C", 0.1667, 0.3333, 0.429], ["C", 0.3333, 0.6667, 0.429], ["C", 0.3333, 0.1667, 0.429], ["C", 0.5, 0.5, 0.429], ["C", 0.6667, 0.8333, 0.429], ["C", 0.5, 1.0, 0.429], ["C", 0.6667, 0.3333, 0.429], ["C", 0.8333, 0.6667, 0.429], ["C", 0.8333, 0.1667, 0.429], ["Si", 1.0, 0.5, 0.3867], ["Si", 0.1667, 0.8333, 0.3867], ["Si", 0.0, 0.0, 0.3867], ["Si", 0.1667, 0.3333, 0.3867], ["Si", 0.3333, 0.6667, 0.3867], ["Si", 0.3333, 0.1667, 0.3867], ["Si", 0.5, 0.5, 0.3867], ["Si", 0.6667, 0.8333, 0.3867], ["Si", 0.5, 1.0, 0.3867], ["Si", 0.6667, 0.3333, 0.3867], ["Si", 0.8333, 0.6667, 0.3867], ["Si", 0.8333, 0.1667, 0.3867], ["C", 0.1667, 0.6667, 0.3726], ["C", 0.3333, 0.0, 0.3726], ["C", 0.1667, 0.1667, 0.3726], ["C", 0.3333, 0.5, 0.3726], ["C", 0.5, 0.8333, 0.3726], ["C", 0.5, 0.3333, 0.3726], ["C", 0.6667, 0.6667, 0.3726], ["C", 0.8333, 0.0, 0.3726], ["C", 0.6667, 0.1667, 0.3726], ["C", 0.8333, 0.5, 0.3726], ["C", 0.0, 0.8333, 0.3726], ["C", 0.0, 0.3333, 0.3726], ["H", 0.1667, 0.6667, 0.3488], ["H", 0.3333, 0.0, 0.3488], ["H", 0.1667, 0.1667, 0.3488], ["H", 0.3333, 0.5, 0.3488], ["H", 0.5, 0.8333, 0.3488], ["H", 0.5, 0.3333, 0.3488], ["H", 0.6667, 0.6667, 0.3488], ["H", 0.8333, 0.0, 0.3488], ["H", 0.6667, 0.1667, 0.3488], ["H", 0.8333, 0.5, 0.3488], ["H", 0.0, 0.8333, 0.3488], ["H", 0.0, 0.3333, 0.3488], ["Si", 0.0, 0.5005, 0.0007], ["Si", 0.1704, 0.8341, 0.9994], ["Si", 0.9996, 0.0054, 0.999], ["Si", 0.1682, 0.3358, 0.0002], ["Si", 0.3359, 0.6681, 0.9987], ["Si", 0.3328, 0.1678, 0.0006], ["Si", 0.4996, 0.4982, 0.001], ["Si", 0.6656, 0.8287, 0.9995], ["Si", 0.4984, 0.0019, 0.0015], ["Si", 0.6661, 0.3325, 0.9984], ["Si", 0.8307, 0.6616, 0.9994], ["Si", 0.8255, 0.1621, 0.0006], ["C", 0.1683, 0.6673, 0.0137], ["C", 0.3317, 0.0005, 0.0144], ["C", 0.1663, 0.1681, 0.014], ["C", 0.3339, 0.5014, 0.014], ["C", 0.5015, 0.8342, 0.0135], ["C", 0.5004, 0.3325, 0.014], ["C", 0.6671, 0.6651, 0.0139], ["C", 0.8309, 0.9977, 0.0136], ["C", 0.6646, 0.1675, 0.0146], ["C", 0.8327, 0.4987, 0.0139], ["C", 0.9998, 0.8339, 0.0117], ["C", 0.9975, 0.3308, 0.0132], ["Si", 0.1672, 0.667, 0.0559], ["Si", 0.3328, 1.0, 0.0564], ["Si", 0.1665, 0.1669, 0.056], ["Si", 0.3332, 0.5003, 0.056], ["Si", 0.5004, 0.8332, 0.0559], ["Si", 0.5003, 0.3329, 0.056], ["Si", 0.6669, 0.6665, 0.0561], ["Si", 0.8327, 0.9993, 0.0559], ["Si", 0.6664, 0.1672, 0.0563], ["Si", 0.8328, 0.4996, 0.056], ["Si", 0.9999, 0.8333, 0.0553], ["Si", 0.9994, 0.3326, 0.0559], ["C", 0.1667, 0.5, 0.0701], ["C", 0.3333, 0.8333, 0.0701], ["C", 0.1667, 1.0, 0.0701], ["C", 0.3333, 0.3333, 0.0701], ["C", 0.5, 0.6667, 0.0701], ["C", 0.5, 0.1667, 0.0701], ["C", 0.6667, 0.5, 0.0701], ["C", 0.8333, 0.8333, 0.0701], ["C", 0.6667, 1.0, 0.0701], ["C", 0.8333, 0.3333, 0.0701], ["C", 0.0, 0.6667, 0.0701], ["C", 0.0, 0.1667, 0.0701], ["Si", 0.1667, 0.5, 0.1124], ["Si", 0.3333, 0.8333, 0.1124], ["Si", 0.1667, 1.0, 0.1124], ["Si", 0.3333, 0.3333, 0.1124], ["Si", 0.5, 0.6667, 0.1124], ["Si", 0.5, 0.1667, 0.1124], ["Si", 0.6667, 0.5, 0.1124], ["Si", 0.8333, 0.8333, 0.1124], ["Si", 0.6667, 1.0, 0.1124], ["Si", 0.8333, 0.3333, 0.1124], ["Si", 0.0, 0.6667, 0.1124], ["Si", 0.0, 0.1667, 0.1124], ["C", 0.1667, 0.6667, 0.1264], ["C", 0.3333, 0.0, 0.1264], ["C", 0.1667, 0.1667, 0.1264], ["C", 0.3333, 0.5, 0.1264], ["C", 0.5, 0.8333, 0.1264], ["C", 0.5, 0.3333, 0.1264], ["C", 0.6667, 0.6667, 0.1264], ["C", 0.8333, 0.0, 0.1264], ["C", 0.6667, 0.1667, 0.1264], ["C", 0.8333, 0.5, 0.1264], ["C", 0.0, 0.8333, 0.1264], ["C", 0.0, 0.3333, 0.1264], ["Si", 0.1667, 0.6667, 0.1685], ["Si", 0.3333, 0.0, 0.1685], ["Si", 0.1667, 0.1667, 0.1685], ["Si", 0.3333, 0.5, 0.1685], ["Si", 0.5, 0.8333, 0.1685], ["Si", 0.5, 0.3333, 0.1685], ["Si", 0.6667, 0.6667, 0.1685], ["Si", 0.8333, 0.0, 0.1685], ["Si", 0.6667, 0.1667, 0.1685], ["Si", 0.8333, 0.5, 0.1685], ["Si", 0.0, 0.8333, 0.1685], ["Si", 0.0, 0.3333, 0.1685], ["C", 1.0, 0.5, 0.1825], ["C", 0.1667, 0.8333, 0.1825], ["C", 0.0, 0.0, 0.1825], ["C", 0.1667, 0.3333, 0.1825], ["C", 0.3333, 0.6667, 0.1825], ["C", 0.3333, 0.1667, 0.1825], ["C", 0.5, 0.5, 0.1825], ["C", 0.6667, 0.8333, 0.1825], ["C", 0.5, 1.0, 0.1825], ["C", 0.6667, 0.3333, 0.1825], ["C", 0.8333, 0.6667, 0.1825], ["C", 0.8333, 0.1667, 0.1825], ["Si", 1.0, 0.5, 0.2247], ["Si", 0.1667, 0.8333, 0.2247], ["Si", 0.0, 0.0, 0.2247], ["Si", 0.1667, 0.3333, 0.2247], ["Si", 0.3333, 0.6667, 0.2247], ["Si", 0.3333, 0.1667, 0.2247], ["Si", 0.5, 0.5, 0.2247], ["Si", 0.6667, 0.8333, 0.2247], ["Si", 0.5, 1.0, 0.2247], ["Si", 0.6667, 0.3333, 0.2247], ["Si", 0.8333, 0.6667, 0.2247], ["Si", 0.8333, 0.1667, 0.2247], ["C", 0.1667, 0.6667, 0.2388], ["C", 0.3333, 0.0, 0.2388], ["C", 0.1667, 0.1667, 0.2388], ["C", 0.3333, 0.5, 0.2388], ["C", 0.5, 0.8333, 0.2388], ["C", 0.5, 0.3333, 0.2388], ["C", 0.6667, 0.6667, 0.2388], ["C", 0.8333, 0.0, 0.2388], ["C", 0.6667, 0.1667, 0.2388], ["C", 0.8333, 0.5, 0.2388], ["C", 0.0, 0.8333, 0.2388], ["C", 0.0, 0.3333, 0.2388], ["H", 0.1667, 0.6667, 0.2627], ["H", 0.3333, 0.0, 0.2627], ["H", 0.1667, 0.1667, 0.2627], ["H", 0.3333, 0.5, 0.2627], ["H", 0.5, 0.8333, 0.2627], ["H", 0.5, 0.3333, 0.2627], ["H", 0.6667, 0.6667, 0.2627], ["H", 0.8333, 0.0, 0.2627], ["H", 0.6667, 0.1667, 0.2627], ["H", 0.8333, 0.5, 0.2627], ["H", 0.0, 0.8333, 0.2627], ["H", 0.0, 0.3333, 0.2627], ["Y", 0.6888, 0.1007, 0.8002], ["O", 0.7358, 0.5011, 0.7226], ["N", 0.0017, 0.4007, 0.9068], ["Lu", 0.355, 0.4381, 0.8067], ["Y", 0.3744, 0.0317, 0.6801], ["Lu", 0.6512, 0.9984, 0.6721], ["Y", 0.7075, 0.2542, 0.7319], ["O", 0.1743, 0.8388, 0.6502], ["O", 0.0078, 0.6654, 0.914], ["O", 0.4653, 0.6515, 0.7812], ["O", 0.1315, 0.302, 0.78], ["O", 0.5644, 0.541, 0.8314], ["O", 0.1604, 0.9509, 0.9057], ["O", 0.1818, 0.8412, 0.9622], ["O", 0.7974, 0.1286, 0.707], ["O", 0.3142, 0.2578, 0.8383], ["Lu", 0.1389, 0.4408, 0.7425], ["Lu", 0.818, 0.9347, 0.8714], ["Y", 0.7743, 0.9586, 0.7392], ["O", 0.3398, 0.6724, 0.9625], ["O", 0.4717, 0.5147, 0.9034], ["Lu", 0.0005, 0.8424, 0.9382], ["O", 0.8243, 0.6522, 0.9621], ["Lu", 0.2058, 0.1152, 0.8763], ["O", 0.7634, 0.0732, 0.8992], ["Lu", 0.0139, 0.1078, 0.8105], ["Y", 0.0007, 0.87, 0.6822], ["O", 0.5995, 0.0168, 0.7548], ["Lu", 0.4773, 0.6514, 0.6814], ["O", 0.0098, 0.4914, 0.6501], ["Y", 0.4164, 0.7893, 0.7438], ["O", 0.2869, 0.5986, 0.7119], ["O", 0.8959, 0.5445, 0.8303], ["O", 0.4679, 0.4636, 0.7043], ["Lu", 0.9908, 0.4394, 0.8066], ["O", 0.0036, 0.0133, 0.649], ["Y", 0.9503, 0.6103, 0.7421], ["O", 0.3409, 0.1687, 0.6465], ["O", 0.2192, 0.0755, 0.7018], ["Y", 0.9864, 0.2149, 0.9337], ["O", 0.122, 0.2757, 0.7125], ["O", 0.1666, 0.2558, 0.9026], ["Lu", 0.0682, 0.3356, 0.8676], ["O", 0.4498, 0.9804, 0.8145], ["Y", 0.2944, 0.74, 0.8198], ["Lu", 0.6524, 0.6391, 0.9314], ["Lu", 0.6496, 0.4515, 0.6774], ["O", 0.7305, 0.5092, 0.895], ["O", 0.8301, 0.8109, 0.9063], ["Lu", 0.3534, 0.0292, 0.9322], ["O", 0.0026, 0.5037, 0.9642], ["O", 0.6727, 0.3346, 0.9622], ["O", 0.5045, 0.0124, 0.6444], ["O", 0.829, 0.6628, 0.6523], ["Lu", 0.8363, 0.4489, 0.9293], ["O", 0.9989, 0.0184, 0.9623], ["O", 0.0179, 0.1095, 0.8583], ["O", 0.1734, 0.3402, 0.9632], ["O", 0.4928, 0.4913, 0.6488], ["Y", 0.0133, 0.7902, 0.8052], ["O", 0.1564, 0.3328, 0.6484], ["Y", 0.6862, 0.4356, 0.8056], ["N", 0.1447, 0.637, 0.776], ["Lu", 0.5774, 0.5386, 0.7463], ["Lu", 0.628, 0.9682, 0.9379], ["O", 0.6501, 0.823, 0.65], ["O", 0.2062, 0.5029, 0.8347], ["O", 0.149, 0.7876, 0.8421], ["Y", 0.1529, 0.1175, 0.7441], ["Lu", 0.3715, 0.1399, 0.8065], ["O", 0.6403, 0.9088, 0.8421], ["O", 0.3348, 0.6641, 0.6483], ["O", 0.9682, 0.4355, 0.7161], ["Lu", 0.1702, 0.6607, 0.678], ["Lu", 0.3448, 0.3407, 0.9346], ["O", 0.4426, 0.8765, 0.6976], ["Y", 0.2861, 0.2857, 0.6788], ["O", 0.5988, 0.754, 0.7236], ["O", 0.8106, 0.9832, 0.7873], ["O", 0.9515, 0.9346, 0.7259], ["Y", 0.1693, 0.616, 0.9308], ["O", 0.3317, 0.1703, 0.9639], ["O", 0.0872, 0.7524, 0.7084], ["O", 0.6622, 0.8162, 0.962], ["Lu", 0.9316, 0.6815, 0.8702], ["O", 0.679, 0.3311, 0.6461], ["N", 0.1479, 0.022, 0.7896], ["Y", 0.586, 0.0606, 0.8668], ["O", 0.4628, 0.9449, 0.9045], ["O", 0.8036, 0.1444, 0.9638], ["Lu", 0.6824, 0.7574, 0.8115], ["O", 0.8243, 0.1603, 0.6462], ["O", 0.4127, 0.2174, 0.9015], ["Lu", 0.5321, 0.4041, 0.8712], ["O", 0.9013, 0.2352, 0.8297], ["O", 0.5022, 0.4973, 0.9646], ["O", 0.4943, 0.0084, 0.965], ["N", 0.876, 0.8193, 0.838], ["O", 0.782, 0.6549, 0.7782], ["N", 0.4642, 0.343, 0.7778], ["Lu", 0.9758, 0.298, 0.6786], ["O", 0.549, 0.226, 0.6991], ["O", 0.5843, 0.2499, 0.8401], ["N", 0.7963, 0.3336, 0.7782]]}, "definitions": "The barrier for holes is the channel's valence edge less the insulator's, and that for electrons is the insulator's conduction edge less the channel's. By our own rule, the glass's valence edge passes over one filled level for every 20 anions, which in oxides usually puts it 0.2 to 0.7 eV under the highest, and with nitrogen can put it further. Its conduction edge passes over up to as many empty levels that are spread over fewer than ten atoms.", "run_times": ["r²SCAN and HSE06 on the channel's crystal (8 atoms): 8 s on 16 vCPUs (Intel Xeon).", "melt, quench and vibrations of the glass with PET-MAD, 6 runs (97 atoms): 1,610 to 1,893 s each on 4 vCPUs (AMD EPYC).", "r²SCAN relaxation of the glass in the DFT code, 6 runs (97 atoms): 231 to 639 s each on 16 vCPUs (AMD EPYC, Intel Xeon).", "levels of the glass in the DFT code, once with HSE06 and twice with dielectric-dependent PBE0, 6 runs (97 atoms): 412 to 849 s each on 16 vCPUs (AMD EPYC, Intel Xeon).", "melt and quench of the insulator on the channel with PET-MAD, 10 runs (272 atoms): 753 to 1,747 s each on 16 vCPUs (AMD EPYC, Intel Xeon).", "r²SCAN relaxation of the stack in the DFT code, 10 runs (368 atoms): 267 to 894 s each on 16 vCPUs (AMD EPYC, Intel Xeon)."]}